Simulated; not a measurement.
{"formula": "C12H22Se2Si2", "space_group": "P-1", "property": "electric field gradients and quadrupole couplings", "method": {"name": "r²SCAN+rVV10", "program": "dft", "known_error": "In our tests on 74 crystals, 83 quadrupole couplings of various elements lay typically 10% from the measured ones, and within 25% four times in five, though small ones can be far off."}, "notes": ["The gradients are for atoms at rest. Vzz is the tensor's principal value of largest size. A coupling is the size of eQVzz/h, for the isotope's tabulated quadrupole moment Q (Stone, IAEA, INDC(NDS)-0833, 2021). A site's number counts its element's sites in the structure's order.", "Our tests had no ²H. Where water or a CH₃, NH₃ or NH₄ group turns, a measured coupling is an average, and can be far smaller.", "The remaining notes are on the crystal's structure and ground state.", "In a crystal of molecules, the gap in r²SCAN+rVV10 was typically 35 to 45% narrower than by G₀W₀ in our tests."], "caution": "Some of these results are doubtful; see the notes after them.", "values": {"sites": {"Si": {"Vzz_1e21_V_per_m2": 6.56, "asymmetry": 0.03}, "C1": {"Vzz_1e21_V_per_m2": -2.66, "asymmetry": 0.31}, "C2": {"Vzz_1e21_V_per_m2": 2.84, "asymmetry": 0.08}, "C3": {"Vzz_1e21_V_per_m2": -0.93, "asymmetry": 0.35}, "C4": {"Vzz_1e21_V_per_m2": 2.84, "asymmetry": 0.08}, "C5": {"Vzz_1e21_V_per_m2": -0.79, "asymmetry": 0.33}, "C6": {"Vzz_1e21_V_per_m2": -0.86, "asymmetry": 0.08}, "H1": {"Vzz_1e21_V_per_m2": 2.84, "asymmetry": 0.02, "Vzz_axis": "towards a neighbouring C", "isotope": "2H", "quadrupole_coupling_size_MHz": 0.196, "highest_NQR_line_MHz": 0.148}, "H2": {"Vzz_1e21_V_per_m2": 2.82, "asymmetry": 0.03, "Vzz_axis": "towards a neighbouring C", "isotope": "2H", "quadrupole_coupling_size_MHz": 0.195, "highest_NQR_line_MHz": 0.148}, "H3": {"Vzz_1e21_V_per_m2": 2.86, "asymmetry": 0.06, "Vzz_axis": "towards a neighbouring C", "isotope": "2H", "quadrupole_coupling_size_MHz": 0.198, "highest_NQR_line_MHz": 0.151}, "H4": {"Vzz_1e21_V_per_m2": 2.85, "asymmetry": 0.03, "Vzz_axis": "towards a neighbouring C", "isotope": "2H", "quadrupole_coupling_size_MHz": 0.197, "highest_NQR_line_MHz": 0.149}, "H5": {"Vzz_1e21_V_per_m2": 2.85, "asymmetry": 0.03, "Vzz_axis": "towards a neighbouring C", "isotope": "2H", "quadrupole_coupling_size_MHz": 0.197, "highest_NQR_line_MHz": 0.149}, "H6": {"Vzz_1e21_V_per_m2": 2.86, "asymmetry": 0.03, "Vzz_axis": "towards a neighbouring C", "isotope": "2H", "quadrupole_coupling_size_MHz": 0.198, "highest_NQR_line_MHz": 0.15}, "H7": {"Vzz_1e21_V_per_m2": 2.83, "asymmetry": 0.03, "Vzz_axis": "towards a neighbouring C", "isotope": "2H", "quadrupole_coupling_size_MHz": 0.195, "highest_NQR_line_MHz": 0.148}, "H8": {"Vzz_1e21_V_per_m2": 2.81, "asymmetry": 0.02, "Vzz_axis": "towards a neighbouring C", "isotope": "2H", "quadrupole_coupling_size_MHz": 0.194, "highest_NQR_line_MHz": 0.147}, "H9": {"Vzz_1e21_V_per_m2": 2.85, "asymmetry": 0.05, "Vzz_axis": "towards a neighbouring C", "isotope": "2H", "quadrupole_coupling_size_MHz": 0.197, "highest_NQR_line_MHz": 0.151}, "H10": {"Vzz_1e21_V_per_m2": 2.88, "asymmetry": 0.03, "Vzz_axis": "towards a neighbouring C", "isotope": "2H", "quadrupole_coupling_size_MHz": 0.199, "highest_NQR_line_MHz": 0.151}, "H11": {"Vzz_1e21_V_per_m2": 2.88, "asymmetry": 0.03, "Vzz_axis": "along a (towards a neighbouring C)", "isotope": "2H", "quadrupole_coupling_size_MHz": 0.199, "highest_NQR_line_MHz": 0.151}, "Se": {"Vzz_1e21_V_per_m2": -46.5, "asymmetry": 0.86}}}, "structure": {"cell": {"a": 5.998, "b": 7.051, "c": 10.027, "alpha": 71.2, "beta": 89.48, "gamma": 87.28}, "sites": [["Si", "2i", 0.1323, 0.1717, 0.2158], ["C", "2i", 0.0965, 0.491, 0.3746], ["C", "2i", 0.1218, 0.4316, 0.6254], ["C", "2i", 0.1782, 0.8292, 0.7842], ["C", "2i", 0.2173, 0.4221, 0.5006], ["C", "2i", 0.2468, 0.125, 0.0554], ["C", "2i", 0.2521, -0.0077, 0.3821], ["H", "2i", 0.2312, 0.98, 0.7731], ["H", "2i", 0.1626, 0.2273, 0.9617], ["H", "2i", 0.2186, 0.3798, 0.7223], ["H", "2i", 0.2453, 0.7264, 0.8835], ["H", "2i", 0.2517, 0.7836, 0.6986], ["H", "2i", 0.2019, 0.0383, 0.4725], ["H", "2i", 0.1925, 0.8421, 0.3993], ["H", "2i", 0.2155, -0.0288, 0.0602], ["H", "2i", 0.3871, 0.3618, 0.5011], ["H", "2i", 0.4262, 0.1441, 0.0448], ["H", "2i", 0.4341, -0.0152, 0.3787], ["Se", "2i", 0.2368, 0.4901, 0.2009]], "relaxed_in": "r²SCAN+rVV10", "starting_structure": "a measured one from the Crystallography Open Database"}, "ground_state": {"method": "r²SCAN+rVV10", "program": "dft", "energy_above_hull_meV_per_atom": 96, "magnetic_order": "none"}, "notes_on_the_results": {"notes": ["Where the asymmetry is near 1, Vzz's sign and axis say little.", "The remaining notes are on the crystal's structure and ground state.", "Its volume ends 6% smaller than in the measured structure from which it began. The calculation leaves out thermal and zero-point expansion."]}, "run_times": {"this_property": ["r²SCAN+rVV10 single point with electric field gradients (38 atoms, 120 k-points): 11 s on 16 vCPUs (AMD EPYC)."]}}